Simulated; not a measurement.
{"material": "amorphous Ge₂₂Sb₁₈Se₆₀", "nominal_atomic_percent": {"Ge": 22.0, "Sb": 18.0, "Se": 60.0}, "how_its_cells_were_made": "A learned potential (a NEP) cooled 6 melts of about 100 atoms (starting temperature 1200 K) at 0.7 K/ps, under 0.3 GPa, and another, PET-MAD, annealed them. VASP, in r²SCAN+rVV10 without spin, then relaxed each glass's atoms and volume at 0 K. The melts were cooled under a load, which was chosen to bring six trial glasses near their measured densities. So fast a quench leaves more disorder than a real glass has, and the composition may really crystallise or unmix.", "cell": "Number 2 of 6. One cell's values scatter about the glass's.", "atoms_in_the_cell": {"Ge": 22, "Sb": 18, "Se": 60}, "structure": {"method": "A learned potential's quench, last relaxed in r²SCAN+rVV10 by our DFT code.", "cubic_cell_side_angstrom": 14.436, "positions_angstrom": {"Ge": [[2.08, 6.12, 4.72], [4.49, 3.17, 3.74], [8.56, 11.38, 2.69], [7.72, 6.36, 8.85], [14.03, 6.6, 5.26], [6.31, 9.66, 14.12], [8.56, 7.66, 12.4], [13.68, 0.41, 8.14], [0.72, 7.29, 8.51], [3.27, 4.02, 12.85], [5.24, 7.25, 6.72], [1.51, 8.05, 1.88], [14.02, 13.89, 4.26], [12.44, 4.95, 8.68], [6.54, 10.46, 5.49], [13.31, 6.34, 2.03], [4.21, 1.12, 10.87], [5.74, 9.13, 10.63], [9.74, 0.41, 3.12], [7.68, 3.2, 2.27], [6.7, 5.34, 0.02], [11.1, 12.49, 0.18]], "Sb": [[3.68, 11.83, 12.17], [2.39, 0.41, 8.03], [7.43, 3.66, 6.07], [1.09, 12.8, 11.2], [1.93, 4.71, 10.59], [10.21, 5.34, 10.45], [1.97, 1.49, 1.66], [11.25, 14.19, 11.31], [7.4, 13.61, 6.06], [13.85, 10.26, 13.93], [13.12, 2.86, 12.48], [13.28, 10.02, 7.36], [9.58, 2.39, 9.06], [2.15, 12.06, 3.12], [6.46, 12.56, 1.36], [10.36, 4.83, 0.35], [10.31, 7.64, 7.46], [11.54, 2.03, 4.32]], "Se": [[0.66, 6.34, 0.46], [13.4, 4.68, 3.66], [1.78, 2.27, 13.58], [4.53, 9.52, 6.21], [4.78, 14.14, 12.62], [0.24, 10.33, 11.52], [1.15, 8.84, 6.78], [9.55, 12.83, 4.47], [2.08, 7.32, 10.44], [7.15, 11.72, 13.39], [7.9, 7.15, 6.41], [5.18, 2.28, 5.85], [1.82, 10.09, 0.68], [4.87, 8.39, 12.71], [5.63, 12.45, 4.49], [2.25, 3.86, 3.8], [10.88, 7.25, 12.09], [7.45, 5.61, 11.99], [4.5, 1.5, 2.05], [8.25, 8.36, 0.21], [9.81, 4.08, 2.89], [13.99, 8.36, 3.24], [4.16, 5.28, 0.13], [8.04, 9.41, 3.95], [6.14, 4.82, 3.17], [5.13, 3.18, 11.52], [9.74, 14.39, 0.74], [11.23, 7.11, 1.32], [7.36, 2.9, 14.43], [12.53, 13.04, 9.39], [10.53, 3.26, 12.04], [11.0, 5.26, 6.73], [12.31, 2.35, 9.04], [12.41, 14.31, 5.99], [14.05, 11.6, 3.75], [7.76, 11.37, 7.32], [13.13, 0.79, 2.53], [5.35, 7.13, 9.29], [10.47, 11.95, 12.37], [0.35, 5.05, 7.71], [8.11, 9.37, 10.78], [13.99, 5.13, 11.64], [3.36, 7.59, 3.25], [5.18, 10.3, 1.66], [8.98, 0.08, 10.05], [6.84, 4.02, 8.55], [1.88, 14.26, 4.68], [1.85, 1.36, 10.4], [12.66, 3.59, 0.52], [1.61, 12.41, 8.64], [13.47, 12.79, 0.14], [11.48, 9.15, 5.7], [3.17, 5.9, 6.85], [12.99, 8.11, 9.18], [4.66, 11.07, 9.86], [2.23, 13.4, 0.89], [9.28, 1.72, 6.54], [10.67, 10.76, 1.74], [4.95, 0.3, 8.79], [7.49, 1.11, 3.42]]}}, "density": {"method": "The volume that VASP's r²SCAN+rVV10 gave after the learned potential's quench.", "known_error": "It was about 4% under the measured density in 32 chalcogenide glasses and films.", "g_per_cm3": 4.71}, "thermal_conductivity": {"method": "Calculated by the harmonic theory of Allen and Feldman, in r²SCAN+rVV10 without spin, by our plane-wave PAW DFT code. That relaxed the cell's atoms again at its volume, to 0.003 eV/Å, and found its force constants by perturbation theory, at 300 eV and Γ. They were interpolated to 4×4×4 wavevectors. The long-ranged forces of the Born charges are left out in this cell, and the levels there are smeared by 0.05 eV. A mode's diffusivity sums its couplings to the others by the heat flux, and we gave that sum's delta function a Gaussian's standard deviation of 0.37 meV, which is four spacings of the lower half of the modes. The modes have Bose–Einstein statistics, and the structure is frozen at every temperature. Anharmonicity, the long free paths of sound waves, any electrons' heat and a film's interfaces are left out.", "known_error": "It usually reads low, and it failed its check on changes. For about 35 chalcogenide glasses and films at room temperature, it gave a median of about 0.75 of the measured value, and 0.6 to 1.15 for eight in ten. Most bulk selenides read about 0.7, as did Ge₂Sb₂Te₅, the best-measured film, while one laboratory's films and two Te-rich glasses mostly read high. It followed the changes among bulk Ge–Ga–Se glasses, but among like tellurides it did worse than assuming none. Other temperatures are unchecked, and many such glasses soften or crystallise below 600 K.", "cautions": ["Some of these results are doubtful; see the notes after them."], "at_300_k_w_per_m_k": 0.154, "along_x_y_and_z_at_300_k_w_per_m_k": [0.162, 0.143, 0.157], "by_temperature_w_per_m_k": {"100 K": 0.139, "150 K": 0.147, "200 K": 0.151, "250 K": 0.153, "300 K": 0.154, "400 K": 0.155, "500 K": 0.155, "600 K": 0.156}, "notes_on_the_results": {"cautions": ["In this cell, some interpolated modes away from Γ are imaginary, and are left out.", "Its response to a field was very uneven, or off by over 10% by the program's estimate, so it was run again without the field."]}}, "run_times": ["r²SCAN+rVV10 relaxation, perturbation theory with a field and Allen–Feldman sums in our DFT code (100 atoms): 1,035 s on 16 vCPUs (AMD EPYC).", "r²SCAN+rVV10 relaxation, perturbation theory and Allen–Feldman sums in our DFT code (100 atoms): 908 s on 16 vCPUs (AMD EPYC)."]}